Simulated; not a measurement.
{"material": "amorphous SiO₂/largely crystalline HfO₂ with an oxide layer of 50% Ca and 50% Pb", "family": "dipole layers between amorphous silica and largely crystalline hafnia", "design": {"dopant": "Ca", "codopant": "Pb", "share": 50}, "added_cations_1e14_per_cm2": {"Ca": 3.63, "Pb": 3.63}, "method": "Learned potentials made this structure. NEP89 quenched the two films, and PET-MAD relaxed them, and then, with every mass set to 25 u, melted the middle of the stack at 5000 K, held it at 3200 K for 4.5 ps, cooled it to 1400 K in 9 ps and then to 100 K, and relaxed it. r²SCAN at 500 eV (PAW, Γ point, dipole correction) then relaxed it for up to 12 steps, towards 0.12 eV/Å. Atoms tagged 0 stayed where the potentials put them, and those tagged 2 moved as one body. The undoped stacks' and crystalline oxides' values were calculated beforehand in the DFT code, with the same PAW files. A threshold shift is the vacuum step of a blank, which is the same stack with a layer of HfO₂, less this stack's.", "check_against_measurements": "This method missed its check: for six elements, differences between mean shifts were 0.32 V off, where 0.25 was allowed and predicting no change gives 0.44. That supports a large change's direction, and not its size. The other quantities are unchecked. No measured shift was compared for Ca. No measured shift was compared for Pb.", "limits": "There is no silicon channel, gate metal or fixed charge, and the layer was put at the interface by hand. The potentials have no explicit long-range electrostatics. PET-MAD's energies favour large dipoles more than r²SCAN's do, so it probably exaggerates differences between layers. The slab's free faces can set its gap. The melt's height is fixed by an assumed volume for each oxide, which the added thickness mostly repeats.", "note": "This is one small glass. Its step scatters from glass to glass by 0.6 to 1.2 V, depending on the layer, so only the mean of many is a prediction. A state's shares are as the DFT code divides it among the atoms, and another division would give other shares.", "zero_of_the_shifts": "The blank only adds HfO₂ to HfO₂, which should shift nothing, yet its vacuum step lies 0.26 ± 0.05 V from that of the stack with no layer, for an unknown cause. So the zero of these shifts is unsure by about that much, and those from the blank were mostly more negative than the measured ones.", "threshold_shift_of_all_cells_V": {"mean": -0.841, "standard_error": 0.073, "cells": 128, "mean_from_the_stack_with_no_layer": -0.576}, "r2SCAN": {"vacuum_step_hafnia_less_silica_eV": -1.384, "slab_gap_eV": 3.933, "highest_filled_state_shares": {"Si": 0.04, "O": 0.71, "Hf": 0.0, "Pb": 0.25, "Ca": 0.0}, "lowest_empty_state_shares": {"Si": 0.0, "O": 0.4, "Hf": 0.59, "Pb": 0.0, "Ca": 0.0}, "threshold_shift_V": -0.468, "largest_force_left_eV_per_angstrom": 0.079, "dopants": {"Ca": {"effective_coordination_number": 4.57, "oxygen_bond_angstrom": 2.329, "share_of_its_oxygens_on_Si": 0.8, "share_of_its_oxygens_on_Hf": 0.4}, "Pb": {"effective_coordination_number": 3.3, "oxygen_bond_angstrom": 2.309, "share_of_its_oxygens_on_Si": 0.86, "share_of_its_oxygens_on_Hf": 0.21}}, "Si_O_Si_bridges": 37, "oxygens_on_one_Si": 22, "O_O_bonds": 0}, "structure_from_the_learned_potentials": {"cell_angstrom": [10.5, 10.5, 29.0], "elements": "Si Si Si O O O O O Si O O O O O O O O O Si O Si O O O Si O O O O O Si O Si O O Si Si O Si Si Si O O O Si O O O Si O O Si O Si Si O O O O O O O O Si O O O Si Si O Si Si Hf O O Hf Hf O Hf O O O O O O Hf O Hf O Hf Hf O O Hf Hf O O O O Hf O O Hf O O O O Hf Hf Hf O Hf O O O O O Hf O O O O O Hf O Hf Hf O Hf O O O Hf O Hf O O O O O Hf O O O O Pb O O Pb O Ca Pb O Ca O O Ca Pb O Ca", "tags": "1010001100100101101101001010101101011000111101100110110100011001010110001221222122211212222212121222111211211122111121211121212211112222212111211111111111111111", "positions_angstrom": [[4.964, 8.207, 11.355], [5.356, 6.507, 5.824], [5.71, 1.218, 9.013], [4.18, 5.397, 5.663], [1.628, 4.806, 5.591], [1.114, 8.47, 7.758], [5.111, 1.616, 10.503], [3.051, 6.828, 16.262], [8.049, 5.33, 6.036], [6.78, 2.412, 8.488], [1.118, 3.305, 18.12], [6.089, 2.103, 5.972], [2.906, 4.525, 7.887], [2.884, 4.398, 15.864], [0.042, 10.028, 5.959], [10.094, 3.741, 12.409], [5.024, 5.312, 12.671], [6.75, 5.894, 5.23], [2.834, 5.604, 9.108], [4.243, 1.557, 12.922], [1.043, 8.726, 6.166], [7.663, 2.597, 11.262], [2.514, 9.02, 5.606], [9.442, 9.755, 8.292], [0.879, 0.95, 9.455], [4.476, 9.098, 7.51], [2.364, 5.134, 12.542], [7.927, 3.803, 6.544], [7.616, 5.655, 13.173], [8.487, 1.21, 6.741], [10.424, 2.182, 12.161], [6.722, 0.527, 12.385], [0.017, 8.71, 8.916], [1.345, 1.801, 12.777], [3.513, 2.834, 5.95], [1.296, 10.415, 16.815], [7.271, 2.933, 15.563], [0.571, 7.324, 5.505], [4.574, 1.642, 6.323], [4.758, 7.742, 8.344], [1.848, 5.673, 16.246], [10.368, 1.734, 10.521], [6.593, 10.431, 9.199], [6.314, 4.226, 15.838], [0.358, 5.767, 5.944], [2.387, 1.255, 9.66], [9.18, 1.255, 12.798], [5.62, 6.753, 7.406], [9.351, 6.058, 8.47], [1.43, 5.609, 9.831], [9.012, 5.027, 9.637], [4.083, 9.208, 5.929], [3.941, 5.198, 10.288], [6.181, 6.333, 13.327], [9.804, 0.37, 7.163], [9.69, 7.434, 9.355], [4.896, 7.964, 5.204], [0.142, 5.61, 7.565], [4.504, 1.344, 7.928], [7.094, 2.644, 13.942], [0.918, 0.799, 18.196], [0.369, 1.413, 7.868], [4.37, 0.25, 5.505], [3.666, 5.728, 11.854], [9.456, 5.36, 5.209], [0.596, 9.821, 9.97], [3.315, 7.041, 8.51], [7.653, 1.865, 12.68], [5.146, 0.722, 11.917], [8.207, 6.273, 7.356], [3.06, 4.377, 6.264], [7.349, 2.369, 6.952], [4.738, 5.361, 16.093], [9.92, 5.169, 23.739], [6.423, 7.976, 23.795], [6.519, 7.5, 18.546], [1.173, 9.127, 23.364], [9.922, 10.419, 23.74], [8.17, 3.876, 23.368], [0.497, 5.794, 15.452], [1.172, 7.657, 21.973], [1.17, 5.132, 21.781], [2.92, 5.169, 23.735], [10.497, 10.153, 15.95], [4.784, 8.606, 18.123], [2.922, 1.293, 22.265], [6.502, 8.947, 19.981], [8.173, 9.126, 23.368], [6.418, 2.726, 23.796], [6.42, 1.29, 22.27], [1.171, 3.877, 23.363], [8.169, 2.405, 21.982], [6.494, 0.974, 20.066], [2.922, 6.543, 22.265], [9.839, 2.302, 18.535], [4.68, 10.382, 21.782], [7.979, 8.762, 17.879], [2.922, 7.979, 23.79], [4.677, 5.133, 21.783], [4.672, 3.876, 23.365], [9.894, 1.024, 20.171], [1.445, 5.976, 17.896], [1.182, 10.014, 19.771], [8.172, 7.656, 21.979], [4.893, 6.083, 17.989], [6.31, 3.73, 19.906], [8.171, 5.13, 21.785], [3.074, 7.545, 18.295], [6.321, 2.22, 18.424], [2.914, 2.206, 18.401], [4.674, 7.657, 21.977], [9.919, 1.29, 22.268], [4.624, 0.931, 18.28], [7.983, 6.126, 18.125], [5.597, 6.634, 14.825], [2.907, 3.706, 19.879], [8.171, 10.38, 21.785], [8.148, 4.864, 19.67], [6.421, 5.167, 23.742], [8.383, 0.819, 18.087], [6.378, 6.26, 20.162], [9.923, 3.703, 19.976], [1.17, 10.382, 21.781], [8.262, 10.042, 19.647], [9.924, 7.978, 23.791], [4.724, 10.046, 19.687], [4.675, 9.127, 23.366], [1.169, 2.406, 21.974], [1.126, 4.828, 19.65], [2.821, 1.026, 20.082], [2.927, 8.949, 19.872], [9.997, 6.176, 20.04], [6.423, 6.54, 22.269], [4.672, 2.407, 21.976], [9.921, 6.542, 22.267], [6.422, 10.417, 23.744], [2.923, 10.419, 23.734], [10.005, 8.969, 19.66], [2.919, 2.729, 23.789], [1.668, 8.998, 17.655], [4.638, 4.801, 19.678], [4.574, 3.432, 17.999], [9.922, 2.728, 23.792], [2.48, 0.922, 16.337], [8.105, 3.328, 18.309], [0.349, 5.834, 11.671], [3.624, 7.358, 11.711], [4.606, 9.745, 11.601], [7.088, 4.625, 10.65], [6.135, 7.682, 12.356], [9.346, 4.75, 14.373], [8.234, 10.279, 16.047], [6.582, 1.747, 16.421], [2.739, 2.175, 14.477], [8.854, 3.083, 15.768], [2.991, 6.294, 19.986], [8.35, 0.344, 10.338], [2.959, 2.736, 11.15], [5.415, 7.929, 9.81], [9.895, 7.374, 18.008]]}, "structure_after_r2SCAN": {"cell_angstrom": [10.5, 10.5, 29.0], "elements": "Si Si Si O O O O O Si O O O O O O O O O Si O Si O O O Si O O O O O Si O Si O O Si Si O Si Si Si O O O Si O O O Si O O Si O Si Si O O O O O O O O Si O O O Si Si O Si Si Hf O O Hf Hf O Hf O O O O O O Hf O Hf O Hf Hf O O Hf Hf O O O O Hf O O Hf O O O O Hf Hf Hf O Hf O O O O O Hf O O O O O Hf O Hf Hf O Hf O O O Hf O Hf O O O O O Hf O O O O Pb O O Pb O Ca Pb O Ca O O Ca Pb O Ca", "tags": "1010001100100101101101001010101101011000111101100110110100011001010110001221222122211212222212121222111211211122111121211121212211112222212111211111111111111111", "positions_angstrom": [[4.955, 8.197, 11.347], [5.356, 6.507, 5.824], [5.721, 1.208, 8.994], [4.18, 5.397, 5.663], [1.628, 4.806, 5.591], [1.114, 8.47, 7.758], [5.12, 1.604, 10.48], [3.129, 6.646, 15.987], [8.049, 5.33, 6.036], [6.78, 2.412, 8.488], [1.202, 3.044, 17.848], [6.089, 2.103, 5.972], [2.906, 4.525, 7.887], [2.913, 4.223, 15.592], [0.042, 10.028, 5.959], [10.1, 3.69, 12.382], [5.021, 5.31, 12.693], [6.75, 5.894, 5.23], [2.836, 5.605, 9.106], [4.274, 1.552, 12.879], [1.043, 8.726, 6.166], [7.721, 2.519, 11.115], [2.514, 9.02, 5.606], [9.442, 9.755, 8.292], [0.903, 0.934, 9.43], [4.476, 9.098, 7.51], [2.385, 5.101, 12.535], [7.927, 3.803, 6.544], [7.656, 5.629, 12.995], [8.487, 1.21, 6.741], [10.443, 2.143, 12.099], [6.742, 0.49, 12.319], [0.017, 8.71, 8.916], [1.367, 1.741, 12.684], [3.513, 2.834, 5.95], [1.379, 10.174, 16.558], [7.363, 2.77, 15.392], [0.571, 7.324, 5.505], [4.574, 1.642, 6.323], [4.758, 7.742, 8.344], [1.917, 5.512, 15.988], [10.394, 1.742, 10.463], [6.598, 10.417, 9.172], [6.448, 4.076, 15.731], [0.358, 5.767, 5.944], [2.421, 1.198, 9.625], [9.205, 1.183, 12.697], [5.62, 6.753, 7.406], [9.351, 6.058, 8.47], [1.437, 5.639, 9.839], [9.014, 5.016, 9.625], [4.083, 9.208, 5.929], [3.946, 5.186, 10.284], [6.24, 6.312, 13.258], [9.804, 0.37, 7.163], [9.686, 7.435, 9.347], [4.896, 7.964, 5.204], [0.142, 5.61, 7.565], [4.504, 1.344, 7.928], [7.154, 2.684, 13.755], [0.93, 0.522, 17.925], [0.369, 1.413, 7.868], [4.37, 0.25, 5.505], [3.673, 5.716, 11.846], [9.456, 5.36, 5.209], [0.595, 9.815, 9.97], [3.315, 7.041, 8.51], [7.696, 1.82, 12.544], [5.164, 0.701, 11.879], [8.207, 6.273, 7.356], [3.06, 4.377, 6.264], [7.349, 2.369, 6.952], [4.808, 5.157, 15.854], [10.013, 4.879, 23.463], [6.516, 7.686, 23.518], [6.615, 7.25, 18.255], [1.266, 8.837, 23.088], [10.015, 10.129, 23.464], [8.263, 3.587, 23.092], [0.511, 5.705, 15.296], [1.265, 7.367, 21.697], [1.263, 4.843, 21.505], [3.013, 4.88, 23.459], [10.617, 9.929, 15.636], [4.875, 8.362, 17.865], [3.015, 1.004, 21.989], [6.607, 8.674, 19.704], [8.266, 8.836, 23.092], [6.511, 2.437, 23.519], [6.514, 1.0, 21.994], [1.264, 3.587, 23.087], [8.262, 2.116, 21.706], [6.584, 0.699, 19.795], [3.015, 6.254, 21.989], [9.915, 2.049, 18.266], [4.773, 10.093, 21.506], [8.067, 8.515, 17.579], [3.015, 7.69, 23.514], [4.77, 4.844, 21.507], [4.765, 3.587, 23.089], [9.971, 0.746, 19.901], [1.575, 5.736, 17.652], [1.257, 9.746, 19.493], [8.265, 7.366, 21.703], [4.944, 5.847, 17.739], [6.376, 3.463, 19.636], [8.264, 4.84, 21.509], [3.167, 7.301, 18.053], [6.401, 1.971, 18.172], [3.003, 1.942, 18.135], [4.767, 7.368, 21.701], [10.012, 1.001, 21.992], [4.72, 0.68, 18.028], [8.08, 5.871, 17.839], [5.79, 6.549, 14.812], [2.991, 3.433, 19.625], [8.264, 10.091, 21.509], [8.239, 4.617, 19.393], [6.514, 4.877, 23.466], [8.45, 0.577, 17.814], [6.477, 5.997, 19.874], [10.015, 3.431, 19.712], [1.263, 10.093, 21.505], [8.359, 9.774, 19.36], [10.018, 7.689, 23.515], [4.822, 9.778, 19.416], [4.768, 8.837, 23.09], [1.262, 2.116, 21.698], [1.213, 4.549, 19.383], [2.892, 0.749, 19.8], [3.011, 8.679, 19.61], [10.085, 5.902, 19.752], [6.516, 6.251, 21.993], [4.765, 2.118, 21.7], [10.014, 6.252, 21.991], [6.515, 10.127, 23.468], [3.016, 10.13, 23.458], [10.092, 8.692, 19.362], [3.012, 2.44, 23.513], [1.766, 8.764, 17.384], [4.709, 4.54, 19.408], [4.63, 3.188, 17.714], [10.015, 2.439, 23.516], [2.568, 0.721, 16.162], [8.18, 3.084, 18.061], [0.369, 5.805, 11.694], [3.621, 7.342, 11.706], [4.593, 9.734, 11.579], [7.089, 4.558, 10.556], [6.127, 7.691, 12.355], [9.289, 4.669, 14.292], [8.342, 10.069, 15.748], [6.659, 1.536, 16.153], [2.727, 2.084, 14.383], [8.957, 2.855, 15.575], [3.085, 6.026, 19.743], [8.385, 0.284, 10.27], [2.971, 2.709, 11.088], [5.419, 7.917, 9.809], [9.987, 7.11, 17.686]]}, "run_times": ["melt and quench of 2 cells with the learned potential PET-MAD, 64 runs (160 atoms): 2,418 to 5,605 s each on 4 vCPUs (AMD EPYC, Intel Xeon).", "r²SCAN relaxation, 128 runs (160 atoms): 101 to 1,026 s each on 16 vCPUs (AMD EPYC, Intel Xeon).", "HSE06 single point, 4 runs (160 atoms): 413 to 654 s each on 16 vCPUs (AMD EPYC)."]}